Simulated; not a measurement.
{"formula": "K4BaGe3O9", "space_group": "C2", "property": "relaxed structure and formation energy", "method": {"name": "r²SCAN", "program": "dft", "known_error": "On oxides and halides in our tests, it missed measured formation enthalpies by 0.07 eV per atom and volumes by 1% on average. Its competing phases and elements may have used any of our builds. Put on one zero, their energies agreed within 0.13 meV per atom in nine of ten, but about one magnetic run in fifty ended in another state."}, "notes": ["A learned potential took the relaxation's first steps, and DFT finished it. No distortion of lower symmetry was looked for, except any that an order of spins or orbitals brings, so the crystal may be unstable against one.", "The hull is built from a list of measured and predicted phases of these elements, in the same method. Most of those were relaxed by a learned potential and then loosely by DFT, which in a few left the potential's cell as it was.", "A label such as K1 counts that element's sites, in the structure's order.", "The formation energy is relative to bcc K, bcc Ba, diamond Ge and O₂ molecules.", "Our list of phases has no other structure of this formula, so none was compared.", "The gap in r²SCAN is typically 20 to 30% too narrow, by our tests."], "values": {"formation_energy_eV_per_atom": -2.095, "energy_above_hull_meV_per_atom": 5, "cohesive_energy_eV_per_atom": 4.6, "band_gap_eV": 4.07, "gap_is_direct": false, "least_direct_gap_eV": 4.08, "density_g_per_cm3": 3.7, "volume_Å3_per_atom": 17.31, "magnetic_order": "none", "dimensions_of_bonding": 3, "is_polar": true, "nearest_neighbours_Å": {"Ge–O": 1.71, "Ba–O": 2.5, "K–O": 2.6}, "neighbours": {"K1": "6 O (2 at 2.64, 2 at 2.72 and 2 at 3.07 Å) [2 more O at 3.66 Å]", "K2": "7 O at 2.94 to 3.08 Å", "K3": "7 O (5 at 2.69 to 2.89 and 2 at 3.30 Å) [2 more O at 3.89 Å]", "K4": "8 O (2 at 2.60 and 6 at 2.93 to 3.14 Å, the nearest two 93° apart) [1 more O at 3.65 Å]", "K5": "8 O at 2.74 to 3.36 Å and 3 Ge (1 at 3.36, 1 at 3.41 and 1 at 3.43 Å) [2 more O at 3.60 to 3.61 Å]", "K6": "6 O at 2.71 to 2.92 Å", "Ba": "6 O at 2.50 to 2.79 Å [BaO₆ octahedron, uneven bonds, angles 79 to 109°; 1 more O at 3.28 Å]", "Ge1, Ge2 and Ge3": "4 O at 1.71 to 1.81 Å [GeO₄ tetrahedron, angles 102 to 120°]", "O1 and O2": "2 Ge at 1.80 to 1.81 Å (135 to 138° apart) and 3 K at 2.69 to 3.05 Å", "O3 and O10": "1 Ge at 1.72 to 1.73 Å, 1 Ba at 2.74 to 2.79 Å and 4 K at 2.71 to 3.28 Å", "O4": "1 Ge at 1.71 Å, 1 Ba at 2.50 Å and 4 K at 2.85 to 3.36 Å", "O5": "2 Ge at 1.80 and 1.81 Å (147° apart) and 2 K at 2.74 and 3.02 Å", "O6": "2 Ge at 1.80 Å (133° apart) and 2 K at 2.72 and 3.08 Å", "O7 and O8": "1 Ge at 1.72 Å, 3 K (2 at 2.60 to 2.79 and 1 at 3.23 to 3.30 Å) and 1 Ba at 2.71 to 2.73 Å", "O9": "1 Ge at 1.73 Å, 1 Ba at 2.65 Å and 3 K (1 at 2.80, 1 at 2.87 and 1 at 3.00 Å)"}, "shortest_distances_of_other_pairs_Å": {"Ge–Ge": 3.3, "K–K": 3.4, "Ba–Ge": 3.45, "K–Ba": 3.74}, "lowest_mixture_of_other_formulas": [{"formula": "K2GeO3", "space_group": "Cmce", "share_of_atoms": 0.706, "formation_energy_eV_per_atom": -1.932, "structure_is_by_analogy": true}, {"formula": "BaGeO3", "space_group": "C2/c", "share_of_atoms": 0.294, "formation_energy_eV_per_atom": -2.502, "structure_is_from": "OQMD"}], "energy_above_that_mixture_meV_per_atom": 5}, "measured": ["Measured at an unlisted temperature: a = 8.364 Å, b = 12.366 Å, c = 11.399 Å and β = 90.61° (Zeitschrift für Kristallographie 146, 293, 1977; COD 8103533). The relaxed volume is 0.2% smaller. In the measured cell, the relaxed fractional coordinates put every atom within 0.09 Å of its measured place.", "Measured: volume 17.34 Å³/atom (diffraction)."], "structure": {"cell": {"a": 8.369, "b": 12.365, "c": 11.375, "beta": 90.69}, "sites": [["K", "2a", 0, 0, 0], ["K", "2a", 0, 0.4043, 0], ["K", "2b", 0, 0.4289, 0.5], ["K", "2b", 0, 0.9412, 0.5], ["K", "4c", 0.0535, 0.6289, 0.7549], ["K", "4c", 0.2256, 0.9272, 0.7504], ["Ba", "4c", 0.0087, 0.1853, 0.2741], ["Ge", "4c", 0.1976, 0.7065, 0.024], ["Ge", "4c", 0.1949, 0.6983, 0.4671], ["Ge", "4c", 0.2219, 0.8836, 0.2409], ["O", "2a", 0, 0.6511, 0], ["O", "2b", 0, 0.6463, 0.5], ["O", "4c", 0.0732, 0.4028, 0.7478], ["O", "4c", 0.1002, 0.993, 0.2608], ["O", "4c", 0.1536, 0.7791, 0.3377], ["O", "4c", 0.173, 0.8352, 0.0957], ["O", "4c", 0.2003, 0.0865, 0.5773], ["O", "4c", 0.2127, 0.1137, 0.8837], ["O", "4c", 0.2165, 0.2376, 0.1091], ["O", "4c", 0.2309, 0.2785, 0.4212]], "relaxed_in": "r²SCAN", "before_relaxation": {"source": "a measured one from the Crystallography Open Database", "space_group": "C2", "cell": {"a": 8.364, "b": 12.366, "c": 11.399, "beta": 90.61}, "sites": [["K", "2a", 0, 0, 0], ["K", "2a", 0, 0.4137, 0], ["K", "2b", 0, 0.4342, 0.5], ["K", "2b", 0, 0.9498, 0.5], ["K", "4c", 0.053, 0.6361, 0.7541], ["K", "4c", 0.2263, 0.9326, 0.7523], ["Ba", "4c", 0.01, 0.1897, 0.2688], ["Ge", "4c", 0.1944, 0.7094, 0.0254], ["Ge", "4c", 0.196, 0.704, 0.4687], ["Ge", "4c", 0.2215, 0.8862, 0.2424], ["O", "2a", 0, 0.655, 0], ["O", "2b", 0, 0.654, 0.5], ["O", "4c", 0.082, 0.41, 0.75], ["O", "4c", 0.105, 0.997, 0.261], ["O", "4c", 0.157, 0.784, 0.345], ["O", "4c", 0.168, 0.843, 0.099], ["O", "4c", 0.201, 0.096, 0.576], ["O", "4c", 0.214, 0.115, 0.886], ["O", "4c", 0.219, 0.241, 0.108], ["O", "4c", 0.228, 0.28, 0.416]]}}, "notes_on_the_results": {"notes": ["Through its 6 O, Ba shares corners with 6 Ge. Through its 4 O, each Ge shares corners with 2 Ba and 2 Ge (Ge–O–Ge 133 to 147°). That count leaves out K.", "The relaxed crystal is itself among the listed phases, one from the Materials Project, and the Materials Project or the COD lists a sample in its space group.", "No moments survive from a start with parallel spins.", "The band gap is indirect, from a point near k = (0, 0.58, 0) to Γ. At their nearest, the two edges' k-points lie 0.29 Å⁻¹ apart. The least direct gap lies at Γ. Here k is in the reciprocal axes of the conventional cell."]}, "run_times": {"relaxation_and_ground_state": ["The learned potential PET-MAD, first guess at the structure, which DFT may not use (34 atoms): 19 s on 4 vCPUs (AMD EPYC).", "r²SCAN single point, 2 runs (34 atoms): 20 s (18 k-points, spin-polarised) and 26 s (75 k-points) on 16 vCPUs (AMD EPYC).", "r²SCAN relaxation (34 atoms, 18 k-points, 6 steps): 21 s on 16 vCPUs (AMD EPYC).", "r²SCAN single point with band energies, 2 runs (34 atoms, 18 k-points): 29 s (bands at 34 k-points) and 33 s (bands at 52 k-points) on 16 vCPUs (AMD EPYC).", "Together these used 36 vCPU-minutes."]}}